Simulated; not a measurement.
{"formula": "Ag1.8Cu0.2ZnSnS4", "space_group": "I-42m", "property": "random alloy", "of": {"alloy": "(Ag1-xCux)2ZnSnS4", "x": 0.1}, "method": {"name": "r²SCAN on a special quasirandom cell of 120 atoms, at 0 K and without the entropy of mixing; the gap is HSE06's without spin–orbit coupling, self-consistent on one k-point, plus what a dense mesh adds in the end members, and with degenerate band edges averaged", "program": "The DFT code, and icet 4.0 for the arrangement", "known_error": "In our tests on 80 compounds of Cu or Ag, HSE06 missed the measured gap by 0.35 eV on average, and was usually too narrow."}, "notes": ["In our tests two codes' mixing energies differed by up to 1.3 meV per atom, which here would be 0.06 eV in the interaction parameter.", "The cell holds only 3 Cu atoms, so it is a rough stand-in for a random alloy, above all for the bowing.", "The distances are means over each shared site's 4 nearest atoms."], "values": {"band_gap_eV": 1.27, "band_gap_with_spin_orbit_eV": null, "gap_type": "direct", "valence_top_at": "Γ", "conduction_bottom_at": "Γ", "bowing_at_this_x_eV": 0.63, "end_members_gaps_in_this_structure_eV": {"Ag2ZnSnS4": 1.34, "Cu2ZnSnS4": 1.16}, "mixing_energy_meV_per_atom": 3.8, "interaction_parameter_eV_per_shared_site": 0.17, "formation_energy_eV_per_atom": -0.484, "density_g_per_cm3": 4.77, "volume_Å3_per_atom": 22.58, "volume_above_vegards_law_percent": -0.1, "mean_nearest_neighbour_distances_Å": {"Ag–S": 2.54, "Cu–S": 2.33}}, "structure": {"cell": {"a": 5.487, "c": 12.004}, "sites": [[{"Ag": 0.9, "Cu": 0.1}, "4d", 0, 0.5, 0.25], ["Zn", "2a", 0, 0, 0], ["Sn", "2b", 0, 0, 0.5], ["S", "8i", 0.2441, 0.2441, 0.1164]], "relaxed_in": "r²SCAN", "starting_structure": "one between the relaxed Ag2ZnSnS4 and Cu2ZnSnS4, both begun in the structure of Ag2ZnSnS4, which is a calculated one from the Materials Project"}, "ground_state": {"method": "r²SCAN", "program": "dft", "energy_above_hull_meV_per_atom": 22}, "notes_on_the_results": {"notes": ["The gap with spin–orbit coupling has no value, since an end member's gap in r²SCAN is too narrow for the coupling's change to be told. Taken as it stands, the coupling's change of −0.02 eV would give 1.25 eV.", "Among measured and predicted phases the hull is of Ag2ZnSnS4 (I-4), Cu3SnS4 (I-42m), ZnS (F-43m) and SnS (Pnma), and lies 18 meV per atom below the end members in this structure, from which the mixing energy is taken.", "The structure is the supercell's average, in Ag2ZnSnS4's symmetry, and the atoms lie up to 0.27 Å from its sites. A learned potential took the relaxation's first steps, and DFT finished it.", "The formation energy is relative to fcc Ag, fcc Cu, hcp Zn, grey Sn and orthorhombic S₈."]}, "run_times": {"this_property": ["r²SCAN single point, 4 runs (8 atoms): from 6 s (75 k-points, spin-polarised) to 11 s (200 k-points) on 4 vCPUs, summing to 32 s.", "r²SCAN relaxation (8 atoms, 147 k-points, 5 steps): 6 s on 16 vCPUs (AMD EPYC).", "r²SCAN single point with band energies, 2 runs (8 atoms, 147 k-points): 8 s (bands at 3 k-points) and 16 s (bands at 70 k-points) on 4 vCPUs.", "r²SCAN+SOC single point with band energies (8 atoms, 75 k-points, bands at 7 k-points): 20 s on 4 vCPUs (Intel Xeon 6975P-C).", "The learned potential PET-MAD, first guess at the structure, which DFT may not use (8 atoms): 11 s on 4 vCPUs (AMD EPYC).", "r²SCAN single point, 9 runs (8 atoms): from 7 s (75 k-points, light settings) to 37 s (120 k-points) on 4 vCPUs (Intel Xeon), summing to 2.7 min.", "r²SCAN relaxation, 3 runs (8 atoms): from 10 s (75 k-points, 2 steps) to 17 s (147 k-points, 4 steps) on 4 vCPUs (Intel Xeon), summing to 43 s.", "r²SCAN relaxation (120 atoms, 2×2×2 k-mesh, 4 steps): 4.2 min on 16 vCPUs (Intel Xeon).", "r²SCAN single point with band energies, 5 runs (8 atoms): from 10 s (147 k-points, bands at 3 k-points) to 27 s (147 k-points, bands at 90 k-points) on 4 vCPUs (Intel Xeon), summing to 69 s.", "r²SCAN single point with band energies (120 atoms, 1 k-point, bands at 1 k-point): 23 s on 16 vCPUs (AMD EPYC).", "The learned potential PET-MAD, relaxations of the shaken end members, with the choice of their supercell (120 atoms): 61 s on 4 vCPUs (AMD EPYC).", "HSE06 single point with band energies, 4 runs (8 atoms, bands at 2 k-points): from 18 s to 37 s (both of those: 15 k-points) on 16 vCPUs (Intel Xeon), summing to 1.8 min.", "icet and the learned potential PET-MAD, search for a special quasirandom structure, and its relaxation to start DFT from (120 atoms): 86 s on 4 vCPUs (AMD EPYC).", "r²SCAN+SOC single point with band energies, 2 runs (8 atoms, 15 k-points, bands at 2 k-points): 34 s each on 4 vCPUs (Intel Xeon).", "HSE06 single point with unfolded bands (120 atoms, 1 k-point, bands at 1 k-point): 30 min on 32 vCPUs (Intel Xeon).", "Together these used 18 vCPU-hours.", "Of these, the runs added for a random alloy's supercell (methods run: r²SCAN, a learned potential, HSE06, r²SCAN+SOC) used 18 vCPU-hours.", "A calculation may also rest on runs that weren't added for it.", "Its runs, timed or not, include those on its pure end members."]}}